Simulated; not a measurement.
{"series": "MoSSe (S–Mo–Se from the bottom) on one layer, parallel, on a common lattice", "what_changes": "the lower layer", "about": "These values are gathered from the members' own records, and the series may have further members that aren't given here. A pair of members is compared in the methods that have both. The methods disagree on it if two put it in opposite orders, each by more than any stated margin, and it's otherwise too close to tell if one is within that margin. Signs are counted likewise. A percentage is null where the mean size is within the margin. Agreement between methods doesn't show that they're right.", "quantities": [{"quantity": "the size of the change in the potential's step between the two hollow stackings, in mV", "methods_and_checks": ["Plane-wave PAW DFT in VASP, for free-standing layers with static nuclei, each in its method's own structure. Any values in HSE06 or the RPA are instead single points on the r²SCAN+rVV10 structures. Each layer's type of structure is assumed, and it may never have been made in that form. r²SCAN+rVV10's steps are 10% off measured ones in bilayers and 20% in thicker stacks, for BN and dichalcogenides. It puts MoS₂'s above those of WS₂, MoSe₂ and WSe₂, where the one study of all four puts it lowest. Barriers, binding energies and gaps weren't checked against measurements, and the one wall's width that was is 51% too large. "], "members": [{"member": "MoSSe (Se–Mo–S from the bottom)", "r²SCAN+rVV10": 132.2, "LDA": 202.1, "HSE06-D3(BJ)": 121.3}, {"member": "MoSSe (S–Mo–Se from the bottom)", "r²SCAN+rVV10": 106.7, "LDA": 159.6, "HSE06-D3(BJ)": 100.5}, {"member": "MoSe₂", "r²SCAN+rVV10": 116.3, "LDA": 174.2, "HSE06-D3(BJ)": 109.2}, {"member": "WSe₂", "r²SCAN+rVV10": 114.7, "LDA": 172.8, "HSE06-D3(BJ)": 107.8}], "agreement": {"margin": 1.0, "all methods": {"on_each_member's_sign": {"agree": 4, "disagree": 0}, "on_each_pair's_order": {"agree": 6, "disagree": 0}}, "LDA against r²SCAN+rVV10": {"on_each_member's_sign": {"agree": 4, "disagree": 0}, "on_each_pair's_order": {"agree": 6, "disagree": 0}, "mean_difference": 59.7, "mean_absolute_difference_as_percent_of_the_mean_size": 50.8, "mean_absolute_difference_in_changes_between_members_as_percent_of_their_mean_size": 65.6}, "HSE06-D3(BJ) against r²SCAN+rVV10": {"on_each_member's_sign": {"agree": 4, "disagree": 0}, "on_each_pair's_order": {"agree": 6, "disagree": 0}, "mean_difference": -7.77, "mean_absolute_difference_as_percent_of_the_mean_size": 6.6, "mean_absolute_difference_in_changes_between_members_as_percent_of_their_mean_size": 18.3}}}, {"quantity": "the barrier to sliding out of the lower hollow, in meV per cell"}, {"quantity": "the binding energy, in meV/Å²"}, {"quantity": "the spacing in the lower hollow, in Å", "methods_and_checks": ["Plane-wave PAW DFT in VASP, for free-standing layers with static nuclei, each in its method's own structure. Any values in HSE06 or the RPA are instead single points on the r²SCAN+rVV10 structures. Each layer's type of structure is assumed, and it may never have been made in that form. r²SCAN+rVV10's steps are 10% off measured ones in bilayers and 20% in thicker stacks, for BN and dichalcogenides. It puts MoS₂'s above those of WS₂, MoSe₂ and WSe₂, where the one study of all four puts it lowest. Barriers, binding energies and gaps weren't checked against measurements, and the one wall's width that was is 51% too large. "], "members": [{"member": "MoSSe (Se–Mo–S from the bottom)", "r²SCAN+rVV10": 3.063, "LDA": 2.843}, {"member": "MoSSe (S–Mo–Se from the bottom)", "r²SCAN+rVV10": 3.159, "LDA": 2.928}, {"member": "MoSe₂", "r²SCAN+rVV10": 3.142, "LDA": 2.904}, {"member": "WSe₂", "r²SCAN+rVV10": 3.147, "LDA": 2.911}], "agreement": {"margin": 0.005, "all methods": {"on_each_member's_sign": {"agree": 4, "disagree": 0}, "on_each_pair's_order": {"agree": 5, "disagree": 0, "too_close_to_tell": 1}}, "LDA against r²SCAN+rVV10": {"on_each_member's_sign": {"agree": 4, "disagree": 0}, "on_each_pair's_order": {"agree": 5, "disagree": 0, "too_close_to_tell": 1}, "mean_difference": -0.231, "mean_absolute_difference_as_percent_of_the_mean_size": 7.4, "mean_absolute_difference_in_changes_between_members_as_percent_of_their_mean_size": 20.1}}}, {"quantity": "the gap in the hollow that is lower in r²SCAN+rVV10, in eV", "methods_and_checks": ["Plane-wave PAW DFT in VASP, for free-standing layers with static nuclei, each in its method's own structure. Any values in HSE06 or the RPA are instead single points on the r²SCAN+rVV10 structures. Each layer's type of structure is assumed, and it may never have been made in that form. r²SCAN+rVV10's steps are 10% off measured ones in bilayers and 20% in thicker stacks, for BN and dichalcogenides. It puts MoS₂'s above those of WS₂, MoSe₂ and WSe₂, where the one study of all four puts it lowest. Barriers, binding energies and gaps weren't checked against measurements, and the one wall's width that was is 51% too large. "], "members": [{"member": "MoSSe (Se–Mo–S from the bottom)", "r²SCAN+rVV10": 1.01, "LDA": 0.772, "HSE06": 1.417}, {"member": "MoSSe (S–Mo–Se from the bottom)", "r²SCAN+rVV10": 0.904, "LDA": 0.916, "HSE06": 1.259}, {"member": "MoSe₂", "r²SCAN+rVV10": 0.842, "LDA": 0.829, "HSE06": 1.192}, {"member": "WSe₂", "r²SCAN+rVV10": 0.748, "LDA": 0.778, "HSE06": 0.995}], "agreement": {"margin": 0.02, "all methods": {"on_each_member's_sign": {"agree": 4, "disagree": 0}, "on_each_pair's_order": {"agree": 3, "disagree": 2, "too_close_to_tell": 1}}, "LDA against r²SCAN+rVV10": {"on_each_member's_sign": {"agree": 4, "disagree": 0}, "on_each_pair's_order": {"agree": 3, "disagree": 2, "too_close_to_tell": 1}, "mean_difference": -0.0522, "mean_absolute_difference_as_percent_of_the_mean_size": 8.4, "mean_absolute_difference_in_changes_between_members_as_percent_of_their_mean_size": 97.8}, "HSE06 against r²SCAN+rVV10": {"on_each_member's_sign": {"agree": 4, "disagree": 0}, "on_each_pair's_order": {"agree": 6, "disagree": 0}, "mean_difference": 0.34, "mean_absolute_difference_as_percent_of_the_mean_size": 38.8, "mean_absolute_difference_in_changes_between_members_as_percent_of_their_mean_size": 57.2}}}]}